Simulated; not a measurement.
{"formula": "AgGaTeS", "space_group": "Cc", "property": "shifts of the vibrations at Γ with pressure", "method": {"name": "harmonic modes at Γ, from force constants by displacements in r²SCAN+rVV10, in cells with 2% less and more volume, with the shape and atoms relaxed", "program": "The DFT code, with our own scripts for the modes and their slopes", "known_error": "In our tests on 14 insulators without moments, half of 62 measured slopes, all under 10 cm⁻¹ per GPa, were met within 0.4, and nine in ten within 1.1."}, "notes": ["A Grüneisen parameter is −d ln ν/d ln V, and a slope is that times the frequency over the bulk modulus, both at zero pressure and 0 K.", "Under 50 cm⁻¹ neither a Grüneisen parameter nor a slope counts as a value, since a small error in the forces can change them much.", "In our tests, two codes' Grüneisen parameters differed by up to 0.15 for lines above 170 cm⁻¹, and mostly by up to 0.4 for those from 90 to 150, and none under 90 was compared. For a line near 90 cm⁻¹ that pressure softens fast, they were −5.9 and −4.4.", "Polar modes are taken at their transverse frequencies.", "The cell's angles change too, so the axes' changes needn't add up to the volume's.", "The values leave out spin–orbit coupling.", "The remaining notes are on the crystal's structure and ground state.", "r²SCAN+rVV10 puts Cu's and Ag's filled d levels too high, so such a compound's gap is typically 0.6 to 1.1 eV too narrow, and can close."], "structure": {"cell": {"a": 8.519, "b": 8.545, "c": 6.87, "beta": 125.84}, "sites": [["Ag", "4a", 0, 0.152, 0], ["Ga", "4a", 0.0377, 0.3894, 0.5004], ["Te", "4a", 0.1611, 0.1314, 0.7473], ["S", "4a", 0.1377, 0.3969, 0.253]], "relaxed_in": "r²SCAN+rVV10", "starting_structure": "a calculated one, made by putting other elements into a structure from the Materials Project or the Crystallography Open Database and relaxing it with the learned potential PET-OMat"}, "values": {"highest_mode_slope_cm-1_per_GPa": 8.9, "highest_mode_gruneisen_parameter": 1.55, "least_gruneisen_parameter_of_modes_from_50_cm-1": 0.1, "modes": [{"frequency_cm-1": 30, "symmetry": "A″", "allowed_in": "Raman and infrared", "gruneisen_parameter": null, "slope_cm-1_per_GPa": null, "kinetic_energy_and_motion": "Ag 64%, Te 26%"}, {"frequency_cm-1": 33, "symmetry": "A′", "allowed_in": "Raman and infrared", "gruneisen_parameter": null, "slope_cm-1_per_GPa": null, "kinetic_energy_and_motion": "Ag 67%, Te 19%"}, {"frequency_cm-1": 57, "symmetry": "A″", "allowed_in": "Raman and infrared", "gruneisen_parameter": 0.4, "slope_cm-1_per_GPa": 0.4, "kinetic_energy_and_motion": "Ag 79%"}, {"frequency_cm-1": 60, "symmetry": "A′", "allowed_in": "Raman and infrared", "gruneisen_parameter": 0.4, "slope_cm-1_per_GPa": 0.4, "kinetic_energy_and_motion": "Ag 55%, Ga 23%, Te 18%"}, {"frequency_cm-1": 81, "symmetry": "A″", "allowed_in": "Raman and infrared", "gruneisen_parameter": 0.6, "slope_cm-1_per_GPa": 0.9, "kinetic_energy_and_motion": "Ag 37%, Te 30%, Ga 30%"}, {"frequency_cm-1": 82, "symmetry": "A′", "allowed_in": "Raman and infrared", "gruneisen_parameter": 0.1, "slope_cm-1_per_GPa": 0.1, "kinetic_energy_and_motion": "Ga 47%, Ag 30%"}, {"frequency_cm-1": 115, "symmetry": "A″", "allowed_in": "Raman and infrared", "gruneisen_parameter": 1.2, "slope_cm-1_per_GPa": 2.5, "kinetic_energy_and_motion": "Te 45%, Ag 37%, Ga 17%"}, {"frequency_cm-1": 121, "symmetry": "A′", "allowed_in": "Raman and infrared", "gruneisen_parameter": 1.4, "slope_cm-1_per_GPa": 2.9, "kinetic_energy_and_motion": "Te 40%, Ag 40%, Ga 18%"}, {"frequency_cm-1": 127, "symmetry": "A′", "allowed_in": "Raman and infrared", "gruneisen_parameter": 1.7, "slope_cm-1_per_GPa": 3.7, "kinetic_energy_and_motion": "Te 61%, Ag 31%"}, {"frequency_cm-1": 134, "symmetry": "A″", "allowed_in": "Raman and infrared", "gruneisen_parameter": 2.0, "slope_cm-1_per_GPa": 4.7, "kinetic_energy_and_motion": "Te 69%, Ag 30%"}, {"frequency_cm-1": 171, "symmetry": "A″", "allowed_in": "Raman and infrared", "gruneisen_parameter": 1.15, "slope_cm-1_per_GPa": 3.4, "kinetic_energy_and_motion": "Ga 61%, Ag 17%, S 16%"}, {"frequency_cm-1": 184, "symmetry": "A′", "allowed_in": "Raman and infrared", "gruneisen_parameter": 1.31, "slope_cm-1_per_GPa": 4.2, "kinetic_energy_and_motion": "Ga 49%, Te 32%, S 19%"}, {"frequency_cm-1": 188, "symmetry": "A″", "allowed_in": "Raman and infrared", "gruneisen_parameter": 1.28, "slope_cm-1_per_GPa": 4.2, "kinetic_energy_and_motion": "Te 52%, Ga 41%"}, {"frequency_cm-1": 205, "symmetry": "A′", "allowed_in": "Raman and infrared", "gruneisen_parameter": 1.5, "slope_cm-1_per_GPa": 5.3, "kinetic_energy_and_motion": "Ga 59%, Te 37%"}, {"frequency_cm-1": 212, "symmetry": "A″", "allowed_in": "Raman and infrared", "gruneisen_parameter": 1.26, "slope_cm-1_per_GPa": 4.6, "kinetic_energy_and_motion": "Ga 75%, Te 24%"}, {"frequency_cm-1": 230, "symmetry": "A′", "allowed_in": "Raman and infrared", "gruneisen_parameter": 2.07, "slope_cm-1_per_GPa": 8.3, "kinetic_energy_and_motion": "S 81%"}, {"frequency_cm-1": 231, "symmetry": "A″", "allowed_in": "Raman and infrared", "gruneisen_parameter": 1.61, "slope_cm-1_per_GPa": 6.4, "kinetic_energy_and_motion": "S 93%"}, {"frequency_cm-1": 291, "symmetry": "A′", "allowed_in": "Raman and infrared", "gruneisen_parameter": 1.43, "slope_cm-1_per_GPa": 7.2, "kinetic_energy_and_motion": "S 73%, Ga 26%; stretches Ga–S"}, {"frequency_cm-1": 312, "symmetry": "A″", "allowed_in": "Raman and infrared", "gruneisen_parameter": 1.47, "slope_cm-1_per_GPa": 7.9, "kinetic_energy_and_motion": "S 73%, Ga 26%; stretches Ga–S"}, {"frequency_cm-1": 330, "symmetry": "A″", "allowed_in": "Raman and infrared", "gruneisen_parameter": 1.57, "slope_cm-1_per_GPa": 9.0, "kinetic_energy_and_motion": "S 89%; stretches Ga–S"}, {"frequency_cm-1": 334, "symmetry": "A′", "allowed_in": "Raman and infrared", "gruneisen_parameter": 1.55, "slope_cm-1_per_GPa": 8.9, "kinetic_energy_and_motion": "S 79%, Ga 21%; stretches Ga–S"}], "bulk_modulus_GPa": 58, "percent_change_of_axes_for_1_percent_of_volume": {"a": 0.33, "b": 0.26, "c": 0.34}}, "ground_state": {"method": "r²SCAN+rVV10", "program": "dft", "energy_above_hull_meV_per_atom": 27, "magnetic_order": "none"}, "notes_on_the_results": {"notes": ["A separate calculation of its harmonic spectrum, by frozen waves, found no imaginary mode at its own wavevectors."]}, "run_times": {"this_property": ["r²SCAN+rVV10 relaxation in a fixed cell, 9 runs (8 atoms, 200 k-points): from 10 s (1 step) to 32 s (5 steps) on 16 vCPUs (AMD EPYC), summing to 3.4 min.", "r²SCAN+rVV10 finite-difference Γ-point phonons with their ground state, 4 runs (8 atoms): from 1.7 min (5×5×5 k-mesh) to 5.3 min (448 k-points) on 16 vCPUs (AMD EPYC), summing to 15 min.", "Together these used 5.0 vCPU-hours."]}}